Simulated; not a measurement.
{"reaction": "[Cr(HSO₄)(H₂O)₅]²⁺ ⇌ [Cr(SO₄)(H₂O)₅]⁺ + H⁺", "what": "Loss of a proton from Cr(III) with 1 × sulfate, at a net charge of +2", "ligand": {"name": "sulfate", "as_a_neutral_molecule": "H₂SO₄", "SMILES_without_its_movable_protons,_and_with_its_donors_numbered": "[O-:1]S([O-:2])(=[O:3])=[O:4]"}, "about": "An equilibrium in water at 25 °C and infinite dilution, of the sort that decides what wet etches, cleans and polishes dissolve and keep in solution. A complex here has one central atom, and is given in its lowest form found, with whatever number of bound waters that has. Ions and ligands are crossed to fill series, so many of these species would really precipitate, polymerise or react further, or form too slowly to be seen, and none of that is considered.", "series": ["Loss of a proton from M(III) with 1 × sulfate, at a net charge of +2", "Loss of a proton from Cr(III) with 1 × L, at a net charge of +2", "Loss of a proton from Cr(III) with n × sulfate, at a net charge of +4 − 2n", "Loss of a proton from Cr(III) with 1 × sulfate, at a net charge of q"], "method": {"solvent": "There are two models of the water, both inside a continuum. The fuller one gives each solute 12 explicit outer waters, beyond any that are bound to its centre. The other has no outer waters. The continuum has no hydrogen bonds, and hydrates small or highly charged ions too weakly, so without outer waters a reaction that neutralises charge is often too favourable by many powers of ten.", "structures": "The learned potential OrbMol-v2, with a cheap continuum and corrections from DFT, searched the number of bound waters, the donors, the protons' places, the shape and the conformation. The lowest forms were then relaxed in B3LYP-D4 by PySCF, in C-PCM water with SMD's radii, with def2-SVP on H to F, def2-TZVP on heavier atoms (less the main groups' f functions), and diffuse functions on N, chalcogens and halogens. They were ranked by their free energy in ωB97M-V, the main method, less 8 kJ/mol for each bound water, which is our estimate of its gain from outer waters. The lowest was given outer waters, as were any close second and any likely form with one or two more bound waters, which may last only among outer ones. The lowest of those was then taken, by that method and the potential's vibrations, or by DFT's own where those were in doubt. It's used in every method. The model with no outer waters uses the form from which that cluster was begun, which needn't be its own lowest. Except under its clusters, a species is described below as it is with no outer waters.", "outer_waters": "The learned potential searched about 250 arrangements of the outer waters on that form, and B3LYP-D4 relaxed the whole of the likeliest cluster in which the solute keeps its protons and ligands. Its vibrations are from one-sided differences of DFT's forces, less the potential's estimate of their anharmonic error. A solute X has the chemical potential of X(H₂O)₁₂, less that of (H₂O)₁₂ at a twelfth of the liquid's concentration. One minimum so stands for the liquid's many arrangements. Bound waters may come off as it relaxes, which leaves more than 12 outer ones, and those further ones are subtracted at water's own chemical potential. The solute's conformation isn't searched again among the waters, so it may keep an inner hydrogen bond that they would really open. A free ligand, or an ion with only water's ligands, usually has the mean of two or three independent searches. Any CCSD(T) value with outer waters is ωB97M-V's, plus what CCSD(T) changes in the reaction without them, in which each proton is for this counted as H₃O⁺ less H₂O. There is none if a species has another form among the waters.", "free_energies": "All methods share the terms for nuclear motion: a rigid rotor with B3LYP-D4's unscaled harmonic vibrations, from differences of its forces, with Grimme's free-rotor entropy for modes under about 100 cm⁻¹. Small imaginary wavenumbers, which waters' nearly free turns often give, count as real. The terms include the spin's multiplicity and the symmetry number, which for a complex and its clusters is that of its donors on the nearest ideal polyhedron, halved if it's chiral and its ligand isn't. A linear complex has the whole molecule's, if that is larger. Other forms, conformers and orbital degeneracy aren't counted. Solutes are at 1 mol/L, and water is the pure liquid.", "energies": "Final energies are single points by PySCF, in the def2-TZVPD basis with density fitting, in SMD's continuum of water at 25 °C, with SMD18's radii for Br and I and at least 2 Å for each metal. Elements past Kr have def2's scalar-relativistic core potentials, and there is no other relativity, no spin–orbit coupling and no counterpoise correction. The second continuum is C-PCM, with 1.2 times the van der Waals radii (1.32 Å for H, and at least 2.4 Å for metals) and no surface tensions. The values in a vacuum are on the same structures. There most ions with two or more negative charges don't bind their last electrons, which only the basis holds in. Open shells are unrestricted. Several fillings of the centre's open shell were tried where its levels lie close.", "water": "With outer waters, a water molecule's chemical potential is the step from (H₂O)₁₂ to (H₂O)₁₃, by the means of about 16 searches of each. Without them, it's that of one molecule in the continuum, at 55.34 mol/L.", "protons": "With outer waters, the proton's chemical potential is calculated, as the step from (H₂O)₁₂ to H⁺(H₂O)₁₂. Without them it isn't calculated: its hydration free energy is −1112.5 kJ/mol, which Tissandier and colleagues derived from measurements (as given by Kelly, Cramer and Truhlar, J. Phys. Chem. B 111, 408).", "properties": "Charges, spins and Wiberg's bond orders are of ωB97M-V's orbitals in SMD, in intrinsic atomic orbitals that are built on the free atoms' Hartree–Fock orbitals. The frontier levels are that calculation's too, where the lowest empty one is often a diffuse state, and the dipole is about the centre of mass.", "tests": "Of 464 species that were searched again with twice the starts, 13 came out over 14 kJ/mol lower with outer waters, which is 2.5 powers of ten in a constant, and 13 as much higher. The largest fall was 25 kJ/mol. Of 925 searches of outer waters on ions that had several, 1 ended over 25 kJ/mol above their middle one, or the lower of two. Such a stray is left out, but wouldn't be noticed in a complex with a ligand, which nearly always has only one. In 189 reactions with no outer waters, ωB97M-V/def2-QZVPPD was 2.9 kJ/mol from the main method on average (4.2% of their free energies' mean size). In 189 reactions with no outer waters, ωB97M-V by Psi4 was 0.9 kJ/mol from the main method on average (1.3% of their free energies' mean size).", "runs": "The runs below include those on rival forms, whose warnings needn't apply to the forms that are used."}, "doubts": ["Some of these results are doubtful; see the notes after them."], "results": [{"model": "with 12 outer waters", "equation": "[Cr(HSO₄)(H₂O)₅]²⁺ ⇌ [Cr(SO₄)(H₂O)₅]⁺ + H⁺", "known_error": "Against 183 pKa values of complexes and oxoacids that were measured, or follow from measured constants, ωB97M-V's values with 12 outer waters were 1.6 powers of ten off on average (26% of their mean size), with a mean error of −0.3. The other methods' average misses were: PBE0-D3(BJ) 2.2, r²SCAN-D4 2.6, CCSD(T) 2.1 (on 81). Between like-charged cases that differ only in the ion or the ligand, the 1548 changes were off by 55% of their measured mean size, and 90% of the 1221 of a power of ten or more had the right sign. Within one oxidation state, the 563 changes were off by 80% of their measured mean size, and 85% of the 362 of a power of ten or more had the right sign. The check of ωB97M-V, whose marks were 2 powers of ten, 50% and 85%, was missed. For the 27 with this case's charges, the mean error was −0.4, with a standard deviation of 1.6. For the 7 with this ion, the mean error was −0.6, with a standard deviation of 1.5. Too few have this ligand to give an error for those.", "scatter": "Independent searches of one solute's outer waters scatter by about 6 kJ/mol, which here is a standard deviation of about 1.4 in the value.", "pKa": {"ωB97M-V": -3.9, "PBE0-D3(BJ)": -4.6, "r²SCAN-D4": -4.6}, "agreement": "The 3 methods agree in sign, and span 0.7, or 18% of ωB97M-V's value. They share the structures and the model of the water, whose errors aren't in that spread."}, {"model": "with no outer waters", "equation": "[Cr(HSO₄)(H₂O)₅]²⁺ ⇌ [Cr(SO₄)(H₂O)₅]⁺ + H⁺", "known_error": "Against 184 pKa values of complexes and oxoacids that were measured, or follow from measured constants, ωB97M-V's values with no outer waters were 3.7 powers of ten off on average (61% of their mean size), with a mean error of −1.6. The other methods' average misses were: PBE0-D3(BJ) 3.7, r²SCAN-D4 3.6, LC-ωPBE-D3(BJ) 3.8, CCSD(T) 4.3 (on 98). Between like-charged cases that differ only in the ion or the ligand, the 1583 changes were off by 91% of their measured mean size, and 87% of the 1256 of a power of ten or more had the right sign. Within one oxidation state, the 564 changes were off by 118% of their measured mean size, and 85% of the 363 of a power of ten or more had the right sign. The check of ωB97M-V, whose marks were 2 powers of ten, 50% and 85%, was missed. For the 27 with this case's charges, the mean error was −3.1, with a standard deviation of 2.6. For the 7 with this ion, the mean error was −4.5, with a standard deviation of 3.0. Too few have this ligand to give an error for those.", "pKa": {"ωB97M-V": -11.1, "PBE0-D3(BJ)": -9.2, "r²SCAN-D4": -10.6, "LC-ωPBE-D3(BJ)": -8.9}, "agreement": "The 4 methods agree in sign, and span 2.2, or 20% of ωB97M-V's value. They share the structures and the model of the water, whose errors aren't in that spread.", "in_another_continuum": {"ωB97M-V in C-PCM": -14.9}}], "free_energy's_parts_kJ_per_mol": {"ωB97M-V energy in a vacuum": 550.1, "ωB97M-V SMD solvation": 550.2, "the protons' cited hydration": -1112.5, "B3LYP-D4 nuclear motion, with spin and symmetry": -51.4, "total with no outer waters": -63.6, "ωB97M-V change to the model with outer waters": 41.1, "total with 12 outer waters": -22.5}, "species": [{"species": "[Cr(HSO₄)(H₂O)₅]²⁺", "spin": "quartet", "spins_tried": ["quartet"], "ωB97M-V_⟨S²⟩": 3.764, "coordination_number": 6, "shape": "octahedral", "opposite_each_other": ["H₂O and H₂O", "H₂O and H₂O", "H₂O and sulfuryl O of HSO₄"], "bonds_to_the_centre": [{"donor": "sulfuryl O of HSO₄", "B3LYP-D4_lengths_Å": [1.959], "ωB97M-V_bond_orders": [0.43]}, {"donor": "H₂O", "B3LYP-D4_lengths_Å": [1.987, 1.998, 1.999, 1.999, 2.019], "ωB97M-V_bond_orders": [0.38, 0.36, 0.36, 0.35, 0.34]}], "ωB97M-V_charges_e": {"Cr": 1.6, "HSO₄": -0.68, "H₂O, on average": 0.22}, "ωB97M-V_spin_on_the_centre": 2.93, "the_ligands'_movable_protons_are_on": {"sulfuryl O": 1}, "most_positive_proton": {"on": "O", "ωB97M-V_charge_e": 0.459, "B3LYP-D4_bond_length_Å": 0.976}, "ωB97M-V_levels_eV": {"highest filled": -11.439, "lowest empty": -0.558}, "ωB97M-V_dipole_D": 29.32, "ωB97M-V_SMD_solvation_energy_kJ_per_mol": -1148.4, "B3LYP-D4_zero_point_energy_kJ_per_mol": 414.2, "symmetry_number": 4, "searched": {"relaxations by the learned potential": 220, "constitutions ranked by DFT": 12, "forms that DFT began to relax": 7}, "B3LYP-D4_harmonic_wavenumbers_cm⁻¹": "50 92 114 142 164 164 174 195 195 200 207 212 219 222 233 268 287 347 382 397 417 433 437 454 467 486 491 506 516 550 567 577 612 636 746 754 759 773 807 847 972 1126 1175 1310 1580 1586 1588 1590 1593 3420 3569 3686 3702 3706 3710 3745 3754 3776 3782 3783", "B3LYP-D4_atoms_Å": "Cr 0.000 0.000 0.000; O 1.936 0.133 -0.267; S 2.738 0.381 -1.521; O 2.092 1.406 -2.319; O 4.124 0.557 -1.216; O 2.672 -0.984 -2.325; O -1.961 -0.199 0.332; O -0.267 1.684 -1.019; O 0.177 1.059 1.686; O -0.161 -1.062 -1.709; O 0.312 -1.667 1.055; H -0.418 -1.998 -1.615; H 1.124 -2.174 0.874; H -2.396 0.471 0.890; H -1.115 1.799 -1.484; H -0.217 1.949 1.698; H -0.724 -0.685 -2.412; H -0.080 0.620 2.517; H 0.461 1.850 -1.669; H -2.543 -0.355 -0.434; H -0.419 -2.307 1.133; H 1.737 -1.245 -2.484", "its_clusters_with_outer_waters": [{"hydrogen_bonds_given_to_the_outer_waters": 10, "hydrogen_bonds_taken_from_them": 2, "ωB97M-V_charge_on_them_e": 0.98, "B3LYP-D4_bonds_to_the_centre_Å": {"sulfuryl O of HSO₄": [1.99], "H₂O": [1.991, 1.991, 1.994, 1.999, 2.002]}, "ωB97M-V_chemical_potential_less_that_with_no_outer_waters_kJ_per_mol": -104.0}], "the_first_cluster's_B3LYP-D4_atoms_Å": "Cr 0.000 0.000 0.000; O 1.518 -1.161 -0.555; S 2.258 -1.346 -1.846; O 2.378 -0.074 -2.549; O 3.492 -2.049 -1.596; O 1.351 -2.282 -2.703; O -1.457 1.176 0.678; O 0.849 1.544 -0.944; O 1.018 0.377 1.669; O -1.073 -0.466 -1.614; O -0.772 -1.624 0.879; H -2.042 -0.640 -1.454; H -0.747 -2.415 0.262; H -1.201 1.957 1.254; H 0.199 2.168 -1.403; H 1.393 1.302 1.753; H -1.019 0.077 -2.447; H 0.476 0.202 2.499; H 1.470 1.218 -1.635; H -2.122 1.516 0.015; H -1.705 -1.509 1.198; H 0.937 -1.810 -3.572; O -0.889 3.028 -2.202; H -1.779 2.841 -1.834; H -0.785 4.010 -2.267; O -3.256 1.999 -1.108; H -3.989 2.511 -0.732; H -3.611 1.097 -1.278; O -0.854 3.246 2.209; H -1.345 4.056 2.004; H -1.072 3.019 3.147; O 0.446 -1.204 -4.748; H -0.045 -0.380 -4.506; H -0.201 -1.781 -5.184; O -0.470 5.708 -2.434; H -1.237 6.222 -2.733; H -0.205 6.130 -1.601; O -1.320 2.347 4.743; H -2.222 2.399 5.097; H -0.752 2.712 5.441; O -0.490 -0.131 3.779; H -1.274 -0.563 3.406; H -0.821 0.715 4.160; O -0.525 -3.626 -0.857; H 0.027 -3.243 -1.567; H -1.355 -3.874 -1.292; O 1.851 2.878 1.982; H 2.210 3.245 1.159; H 0.925 3.212 2.033; O -3.676 -0.725 -1.122; H -3.731 -0.915 -0.158; H -4.239 -1.374 -1.570; O -1.000 0.940 -3.897; H -0.880 1.826 -3.471; H -1.878 0.964 -4.307; O -3.242 -0.872 1.600; H -3.757 -1.082 2.394; H -2.939 0.050 1.697"}, {"species": "[Cr(SO₄)(H₂O)₅]⁺", "spin": "quartet", "spins_tried": ["quartet"], "ωB97M-V_⟨S²⟩": 3.765, "coordination_number": 6, "shape": "octahedral", "opposite_each_other": ["H₂O and H₂O", "H₂O and H₂O", "H₂O and sulfuryl O of SO₄"], "bonds_to_the_centre": [{"donor": "sulfuryl O of SO₄", "B3LYP-D4_lengths_Å": [1.924], "ωB97M-V_bond_orders": [0.51]}, {"donor": "H₂O", "B3LYP-D4_lengths_Å": [1.996, 1.999, 2.013, 2.024, 2.026], "ωB97M-V_bond_orders": [0.38, 0.38, 0.34, 0.33, 0.31]}], "ωB97M-V_charges_e": {"Cr": 1.58, "SO₄": -1.45, "H₂O, on average": 0.17}, "ωB97M-V_spin_on_the_centre": 2.92, "most_positive_proton": {"on": "O", "ωB97M-V_charge_e": 0.452, "B3LYP-D4_bond_length_Å": 0.974}, "ωB97M-V_levels_eV": {"highest filled": -10.387, "lowest empty": -0.097}, "ωB97M-V_dipole_D": 31.38, "ωB97M-V_SMD_solvation_energy_kJ_per_mol": -598.2, "B3LYP-D4_zero_point_energy_kJ_per_mol": 380.9, "symmetry_number": 4, "searched": {"relaxations by the learned potential": 660, "constitutions ranked by DFT": 32, "forms that DFT began to relax": 9}, "other_forms": [{"form": "[Cr(SO₄)(H₂O)₄]⁺", "spin": "quartet", "shape": "octahedral", "donors": {"sulfuryl O of SO₄": 2, "H₂O": 4}, "free_energy_above_it_with_no_outer_waters_kJ_per_mol": {"ωB97M-V": 5.9, "PBE0-D3(BJ)": 12.9, "r²SCAN-D4": 9.4, "LC-ωPBE-D3(BJ)": 9.7}}], "B3LYP-D4_harmonic_wavenumbers_cm⁻¹": "46 108 116 117 129 148 158 173 180 186 195 219 230 238 278 296 360 386 394 403 417 432 455 466 473 475 483 502 566 602 636 708 714 724 730 736 865 953 984 994 1089 1198 1580 1583 1586 1599 1601 3061 3088 3711 3714 3718 3754 3758 3787 3789 3791", "B3LYP-D4_atoms_Å": "Cr 0.000 0.000 0.000; O -1.031 -0.498 1.546; S -0.509 -1.185 2.837; O 0.123 -2.452 2.406; O -1.651 -1.388 3.708; O 0.500 -0.268 3.413; O 1.386 0.801 1.192; O 0.949 -1.759 0.025; O -0.891 1.816 -0.053; O -1.475 -0.685 -1.186; O 1.086 0.513 -1.632; H 1.244 0.504 2.142; H 2.315 0.627 0.961; H 0.732 -2.237 0.883; H 0.737 -2.366 -0.706; H -0.310 2.592 0.037; H -1.487 1.997 -0.801; H -2.044 -1.385 -0.819; H -1.236 -0.960 -2.090; H 0.692 1.152 -2.252; H 1.470 -0.201 -2.171", "its_clusters_with_outer_waters": [{"hydrogen_bonds_given_to_the_outer_waters": 8, "hydrogen_bonds_taken_from_them": 4, "ωB97M-V_charge_on_them_e": 0.6, "B3LYP-D4_bonds_to_the_centre_Å": {"sulfuryl O of SO₄": [1.972], "H₂O": [1.992, 1.995, 1.997, 2.003, 2.01]}, "ωB97M-V_chemical_potential_less_that_with_no_outer_waters_kJ_per_mol": -69.9}], "the_first_cluster's_B3LYP-D4_atoms_Å": "Cr 0.000 0.000 0.000; O -1.459 -0.153 1.318; S -1.358 -0.348 2.844; O -0.594 -1.612 3.057; O -2.714 -0.443 3.357; O -0.604 0.795 3.386; O 1.020 1.190 1.259; O 0.878 -1.602 0.794; O -0.864 1.639 -0.741; O -1.007 -1.151 -1.284; O 1.531 0.202 -1.276; H 0.539 1.257 2.121; H 1.944 0.834 1.492; H 0.426 -1.930 1.602; H 1.178 -2.362 0.222; H -0.245 2.249 -1.227; H -1.702 1.517 -1.281; H -1.688 -1.778 -0.897; H -0.463 -1.694 -1.917; H 1.382 0.092 -2.252; H 2.366 -0.297 -1.043; O -3.983 -0.289 0.100; H -3.185 -0.091 0.634; H -3.832 -1.229 -0.133; O 0.504 -2.556 -3.004; H 0.839 -1.792 -3.529; H 0.058 -3.149 -3.628; O 2.233 -1.554 3.789; H 2.501 -2.383 3.329; H 1.266 -1.508 3.658; O 1.086 3.093 -1.842; H 1.692 2.333 -1.791; H 1.029 3.305 -2.787; O -3.174 1.289 -1.965; H -3.097 0.760 -2.773; H -3.557 0.673 -1.285; O 3.322 0.169 1.912; H 2.986 -0.453 2.605; H 3.533 -0.393 1.136; O 3.655 -1.218 -0.534; H 3.273 -2.117 -0.658; H 4.465 -1.189 -1.066; O -2.832 -2.813 -0.323; H -2.513 -3.229 0.523; H -3.055 -3.546 -0.916; O -1.851 -3.844 1.977; H -2.530 -4.171 2.587; H -1.426 -3.090 2.446; O 1.947 -3.365 -0.854; H 1.961 -4.326 -0.732; H 1.473 -3.193 -1.705; O 1.255 -0.106 -3.937; H 0.545 0.405 -4.359; H 2.059 0.104 -4.439; O 3.121 -3.736 2.305; H 2.917 -3.507 1.384; H 2.660 -4.576 2.455"}], "notes_on_the_results": {"doubts": ["[Cr(SO₄)(H₂O)₅]⁺: In a cluster with outer waters: It has an imaginary wavenumber of 142i cm⁻¹, which was counted as real, so it may not be a minimum."]}, "run_times": ["a search by a learned potential (OrbMol-v2, with a cheap continuum), with single points and forces by B3LYP-D4 in C-PCM water in PySCF, 3 runs (21 to 25 atoms): 385 to 470 s each on 16 vCPUs (AMD EPYC).", "relaxation of the likeliest forms by B3LYP-D4 in C-PCM water, in PySCF, 2 runs (21 to 22 atoms): 744 to 1,011 s each on 16 vCPUs (AMD EPYC).", "a search by a learned potential (OrbMol-v2, with a cheap continuum), with single points by B3LYP-D4 in C-PCM water in PySCF (3 atoms): 18 s on 8 vCPUs (AMD EPYC).", "relaxation of the likeliest forms by B3LYP-D4 in C-PCM water, in PySCF (3 atoms): 17 s on 4 vCPUs (AMD EPYC).", "vibrations by B3LYP-D4 in C-PCM water, in PySCF (3 atoms): 5 s on 4 vCPUs (AMD EPYC).", "def2-TZVPD single points in PySCF, in four functionals in SMD water, and in ωB97M-V also in C-PCM and a vacuum, 8 runs (3 to 22 atoms): 11 to 2,298 s each on 4 vCPUs (AMD EPYC).", "vibrations by B3LYP-D4 in C-PCM water, in PySCF, 3 runs (18 to 22 atoms): 467 to 1,110 s each on 16 vCPUs (AMD EPYC).", "a search of outer waters by a learned potential (OrbMol-v2, with a cheap continuum), 2 runs (57 to 58 atoms): 1,062 to 1,516 s each on 32 vCPUs (AMD EPYC).", "relaxation with outer waters by B3LYP-D4 in C-PCM water, in PySCF, 2 runs (57 to 58 atoms): 1,510 to 2,341 s each on 32 vCPUs (AMD EPYC, Intel Xeon).", "vibrations with outer waters by B3LYP-D4 in C-PCM water, in PySCF, 8 runs (57 to 58 atoms): 1,876 to 3,216 s each on 32 vCPUs (AMD EPYC, Intel Xeon).", "def2-TZVPD single points in PySCF, in three functionals in SMD water, 2 runs (57 to 58 atoms): 1,222 to 1,489 s each on 32 vCPUs (AMD EPYC, Intel Xeon).", "a search by a learned potential (OrbMol-v2, with a cheap continuum), with single points by B3LYP-D4 in C-PCM water in PySCF (21 atoms): 299 s on 16 vCPUs (AMD EPYC)."]}